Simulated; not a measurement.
{"formula": "Ba2CuSi2O7", "space_group": "P-42_1m", "property": "core-level shift in X-ray photoemission", "of": {"line": "Cu 2p", "reference": "copper, in space group 225"}, "method": {"name": "r²SCAN without spin–orbit coupling, with a core electron lifted to the lowest empty level on one atom in a supercell of 48 atoms, and the valence electrons relaxed (ΔSCF). Our own script subtracts the reference crystal's result", "program": "VASP 6.6.1, with our DFT code and pydefect 0.10.1 for a charged supercell's images", "known_error": "Our only tests on magnets were ten lines of Fe, Co, Ni, NiO, Co₃Sn₂S₂, CuBi₂O₄ and VN (to which r²SCAN gives moments), of which divalent Cu's lay 1.9 eV below the measured one with the electron lifted as here, and the others from 0.7 below to 0.4 above, while in ionic oxides without moments most lines were about 1 eV too high."}, "notes": ["Counted from the valence band's top, as the known error's measurements of such crystals are too, a shift tells as much of that top as of the atom's charge. Counted from the Fermi level, as most spectra are, the line would lie higher by up to that top's real distance from the conduction band. The top is r²SCAN's, whose error differs between kinds of state, so a small shift between two crystals with unlike tops may be the functional's.", "A positive shift is a higher binding energy than the reference's. The initial-state part is from the level's depth in the ground state, and the screening part is positive where the hole is screened less well than in the reference. Satellites, vibrations and surfaces are left out.", "The reference was calculated at its measured structure.", "The remaining notes are on the crystal's structure and ground state.", "r²SCAN can choose the wrong magnetic order, or give one to a crystal that really has none."], "caution": "Some of these results are doubtful; see the notes after them.", "structure": {"cell": {"a": 8.331, "c": 5.28}, "sites": [["Ba", "4e", 0.1671, 0.6671, 0.4918], ["Cu", "2a", 0, 0, 0], ["Si", "4e", 0.3658, 0.8658, 0.0235], ["O", "2c", 0, 0.5, 0.8716], ["O", "4e", 0.3662, 0.8662, 0.72], ["O", "8f", 0.0788, 0.1974, 0.846]], "relaxed_in": "r²SCAN", "starting_structure": "a measured one from the Crystallography Open Database"}, "values": {"binding_energy_from_the_valence_band_top_eV": 930.34, "binding_energy_shift_eV": -2.36, "initial_state_part_eV": -1.15, "screening_part_eV": -1.21, "counted_from": "the valence band's top", "reference_counted_from": "the Fermi level"}, "ground_state": {"method": "r²SCAN", "program": "our DFT code", "energy_above_hull_meV_per_atom": 25, "magnetic_order": "antiferromagnetic"}, "notes_on_the_results": {"notes": ["Divalent Cu's line probably comes out about 2 eV too low, so even the shift's sign may be wrong.", "The spins were started in the crystal's antiferromagnetic order. The reference, copper, is calculated with no moments allowed, so any shift includes what the moments themselves do. The calculated moment on Cu, if it is real, would split the line into a multiplet. That is left out, since the level is averaged over both spins, so a spectrum's tallest peak may lie elsewhere. The hole changes its atom's valence moment from 0.7 to 0.0 μB. A real line then has satellites, and this is the energy of its best screened part.", "In r²SCAN, whose gaps are usually too narrow, the hole pulls an empty level down to the valence band, and electrons fall into it. That makes the energy less sure than usual. With the core electron taken out, the supercell's charge then spreads through that band, and a point charge's correction for its periodic images doesn't apply. So the energy is a neutral supercell's, in which the core electron stays, and which has no such correction. That stands for photoemission with the lowered level filled, since taking an electron from the valence band's top, far from the hole, costs nothing on this scale. If a real hole pulls such a level down too, its line has satellites, and this is the energy of its best screened part.", "The level's depth is from the crystal's own cell, and the screening part from two runs of the supercell with the same settings, with the hole and without. There the hole's atom is a species of its own, and the others may have softer PAW files. The neutral supercell was run beside a charged one, and is taken since its energy is lower than that one's with the correction. Its valence band's top is placed by a further run of the crystal's own cell, with the other atoms' PAW files.", "The remaining notes are on the crystal's structure and ground state.", "Without a U, the gap in r²SCAN of a compound with moments on an open d shell can be several times too narrow."]}, "run_times": {"this_property": ["Our DFT code, PBEsol+U DFPT permittivity and Born charges with their ground state (24 atoms, 54 k-points, further k-points of its own for the field's response, spin-polarised): 58 s on 16 vCPUs (AMD EPYC).", "pydefect, image-charge correction: 1 s on 4 vCPUs (Intel Xeon).", "Its runs, timed or not, include those on its reference."]}}